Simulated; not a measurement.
{"series": "Crystals of In2 with 4 ligands bound by 1 C, 2 ligands bound by 2 O to 2 metal atoms", "what_changes": "the ligands, or the crystal's form", "about": "These values are gathered from the members' own records, and the series may have further members that aren't given here. A pair of members is compared in the methods that have both. The methods disagree on it if two put it in opposite orders, each by more than any stated margin, and it's otherwise too close to tell if one is within that margin. Signs are counted likewise. A percentage is null where the mean size is within the margin. Agreement between methods doesn't show that they're right.", "quantities": [{"quantity": "the static energy of sublimation, in kJ/mol", "methods_and_checks": ["Plane-wave PAW DFT in VASP 6.6.1, at 520 eV, without spin–orbit coupling. rev-vdW-DF2 relaxed the crystal, with its cell and in its starting symmetry unless a mode at Γ proved clearly unstable, and the free molecule. r²SCAN-D4, r²SCAN+rVV10 and, in all but the dearest crystals, PBE0-D4 are single points on those structures. The compound is taken to stay this crystal and to evaporate whole: melting, other crystal forms, the loss of a ligand and decomposition weren't calculated, so a value doesn't show that it can be sublimed. In a check against measurements, rev-vdW-DF2 met our marks for enthalpies and temperatures, but missed our mark for changes between like compounds. They're mostly halides, carbonyls, cyclopentadienyls and β-diketonates, with no amide or alkoxide. Some vibrations, single points and gases' shapes were redone after its first scores. On 69 measured crystals the enthalpy's mean error was 13% in rev-vdW-DF2, 13% in r²SCAN-D4, 19% in r²SCAN+rVV10 and 11% in PBE0-D4, with biases of +8%, +3%, +17% and +3%. Part of that is the measurements', as two of one compound differ by 13% on average, in the 39 that have several. In rev-vdW-DF2 the change between 92 like pairs was off by 14 kJ/mol (81% of its mean size), with the right sign in 40 of the 53 changes of 10 kJ/mol or more. On 29, the kelvins at which a measured pressure is reached were off by 8%, 12%, 8% and 12%, in that order of methods, and the pressures by a mean 1.0, 1.6, 1.0 and 1.7 powers of ten. For the 16 metal-organics, hypothetical packings included, log10 of the calculated pressure over the measured one averaged +1.2, +1.9, +0.1 and +2.4, and 9 M(acac)3's entropies of sublimation were 12 to 20% too high, which r²SCAN+rVV10's high enthalpies offset. Hypothetical packings were off by 24% in 25 enthalpies and 15% in 6 temperatures, in rev-vdW-DF2. The worst temperature, ZrBr4's, was off by -44%."], "members": [{"member": "In2(C4H7O3)2(Me)4 (C4H7O3 is COC(=O)C(C)[O-]; Me is [CH3-]) in P1, COD 1542283", "note": "Free In2(C4H7O3)2(Me)4 has 2 modes under 15 cm⁻¹ in size. Unless it's only a group's turning, such a mode swings too far in the harmonic model, and each may overstate the pressure two to four times.", "rev-vdW-DF2": 121.9, "r²SCAN-D4": 115.0, "r²SCAN+rVV10": 132.2, "PBE0-D4": 108.4}, {"member": "In2(C5H9O2)2(Et)4 (C5H9O2 is [O-]CC1CCCO1; Et is C[CH2-]) in P2_1/c, hypothetical, packed as its analogue in COD 4060160", "rev-vdW-DF2": 129.5, "r²SCAN-D4": 118.0, "r²SCAN+rVV10": 134.9, "PBE0-D4": 114.9}, {"member": "In2(C5H9O2)2(C4H9)4 (C5H9O2 is [O-]CC1CCCO1; C4H9 is [CH2-]C(C)C) in P-1, hypothetical, packed as its analogue in COD 4060161", "rev-vdW-DF2": 170.1, "r²SCAN-D4": 148.9, "r²SCAN+rVV10": 174.2, "PBE0-D4": 143.9}], "agreement": {"margin": 2.0, "all methods": {"on_each_member's_sign": {"agree": 3, "disagree": 0}, "on_each_pair's_order": {"agree": 3, "disagree": 0}}, "r²SCAN-D4 against rev-vdW-DF2": {"on_each_member's_sign": {"agree": 3, "disagree": 0}, "on_each_pair's_order": {"agree": 3, "disagree": 0}, "mean_difference": -13.2, "mean_absolute_difference_as_percent_of_the_mean_size": 9.4, "mean_absolute_difference_in_changes_between_members_as_percent_of_their_mean_size": 29.7}, "r²SCAN+rVV10 against rev-vdW-DF2": {"on_each_member's_sign": {"agree": 3, "disagree": 0}, "on_each_pair's_order": {"agree": 3, "disagree": 0}, "mean_difference": 6.6, "mean_absolute_difference_as_percent_of_the_mean_size": 4.7, "mean_absolute_difference_in_changes_between_members_as_percent_of_their_mean_size": 12.9}, "PBE0-D4 against rev-vdW-DF2": {"on_each_member's_sign": {"agree": 3, "disagree": 0}, "on_each_pair's_order": {"agree": 3, "disagree": 0}, "mean_difference": -18.1, "mean_absolute_difference_as_percent_of_the_mean_size": 12.9, "mean_absolute_difference_in_changes_between_members_as_percent_of_their_mean_size": 26.3}}}, {"quantity": "the temperature at which the crystal's vapour pressure is 133 Pa, in K", "methods_and_checks": ["Plane-wave PAW DFT in VASP 6.6.1, at 520 eV, without spin–orbit coupling. rev-vdW-DF2 relaxed the crystal, with its cell and in its starting symmetry unless a mode at Γ proved clearly unstable, and the free molecule. r²SCAN-D4, r²SCAN+rVV10 and, in all but the dearest crystals, PBE0-D4 are single points on those structures. The compound is taken to stay this crystal and to evaporate whole: melting, other crystal forms, the loss of a ligand and decomposition weren't calculated, so a value doesn't show that it can be sublimed. Every method shares rev-vdW-DF2's harmonic vibrations. The crystal has no thermal expansion or disorder, which overstates the entropy of sublimation and the pressure. The gas is ideal, with one conformer and any mirror image. Above its melting point the real pressure is the liquid's, which is lower. In a check against measurements, rev-vdW-DF2 met our marks for enthalpies and temperatures, but missed our mark for changes between like compounds. They're mostly halides, carbonyls, cyclopentadienyls and β-diketonates, with no amide or alkoxide. Some vibrations, single points and gases' shapes were redone after its first scores. On 69 measured crystals the enthalpy's mean error was 13% in rev-vdW-DF2, 13% in r²SCAN-D4, 19% in r²SCAN+rVV10 and 11% in PBE0-D4, with biases of +8%, +3%, +17% and +3%. Part of that is the measurements', as two of one compound differ by 13% on average, in the 39 that have several. In rev-vdW-DF2 the change between 92 like pairs was off by 14 kJ/mol (81% of its mean size), with the right sign in 40 of the 53 changes of 10 kJ/mol or more. On 29, the kelvins at which a measured pressure is reached were off by 8%, 12%, 8% and 12%, in that order of methods, and the pressures by a mean 1.0, 1.6, 1.0 and 1.7 powers of ten. For the 16 metal-organics, hypothetical packings included, log10 of the calculated pressure over the measured one averaged +1.2, +1.9, +0.1 and +2.4, and 9 M(acac)3's entropies of sublimation were 12 to 20% too high, which r²SCAN+rVV10's high enthalpies offset. Hypothetical packings were off by 24% in 25 enthalpies and 15% in 6 temperatures, in rev-vdW-DF2. The worst temperature, ZrBr4's, was off by -44%."], "members": [{"member": "In2(C4H7O3)2(Me)4 (C4H7O3 is COC(=O)C(C)[O-]; Me is [CH3-]) in P1, COD 1542283", "note": "Free In2(C4H7O3)2(Me)4 has 2 modes under 15 cm⁻¹ in size. Unless it's only a group's turning, such a mode swings too far in the harmonic model, and each may overstate the pressure two to four times.", "rev-vdW-DF2": 342.0, "r²SCAN-D4": 321.0, "r²SCAN+rVV10": 372.0, "PBE0-D4": 302.0}, {"member": "In2(C5H9O2)2(C4H9)4 (C5H9O2 is [O-]CC1CCCO1; C4H9 is [CH2-]C(C)C) in P-1, hypothetical, packed as its analogue in COD 4060161", "rev-vdW-DF2": 478.0, "r²SCAN-D4": 417.0, "r²SCAN+rVV10": 490.0, "PBE0-D4": 403.0}], "agreement": {"margin": 5.0, "all methods": {"on_each_member's_sign": {"agree": 2, "disagree": 0}, "on_each_pair's_order": {"agree": 1, "disagree": 0}}, "r²SCAN-D4 against rev-vdW-DF2": {"on_each_member's_sign": {"agree": 2, "disagree": 0}, "on_each_pair's_order": {"agree": 1, "disagree": 0}, "mean_difference": -41.0, "mean_absolute_difference_as_percent_of_the_mean_size": 10.0, "mean_absolute_difference_in_changes_between_members_as_percent_of_their_mean_size": 29.4}, "r²SCAN+rVV10 against rev-vdW-DF2": {"on_each_member's_sign": {"agree": 2, "disagree": 0}, "on_each_pair's_order": {"agree": 1, "disagree": 0}, "mean_difference": 21.0, "mean_absolute_difference_as_percent_of_the_mean_size": 5.1, "mean_absolute_difference_in_changes_between_members_as_percent_of_their_mean_size": 13.2}, "PBE0-D4 against rev-vdW-DF2": {"on_each_member's_sign": {"agree": 2, "disagree": 0}, "on_each_pair's_order": {"agree": 1, "disagree": 0}, "mean_difference": -57.5, "mean_absolute_difference_as_percent_of_the_mean_size": 14.0, "mean_absolute_difference_in_changes_between_members_as_percent_of_their_mean_size": 25.7}}}]}